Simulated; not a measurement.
{"formula": "Ca2AsP", "space_group": "P3m1", "property": "electric field gradients and quadrupole couplings", "method": {"name": "r²SCAN+rVV10", "program": "dft", "known_error": "In our tests on 74 crystals, 83 quadrupole couplings of various elements lay typically 10% from the measured ones, and within 25% four times in five, though small ones can be far off."}, "notes": ["The gradients are for atoms at rest. Vzz is the tensor's principal value of largest size. A coupling is the size of eQVzz/h, for the isotope's tabulated quadrupole moment Q (Stone, IAEA, INDC(NDS)-0833, 2021). A site's number counts its element's sites in the structure's order."], "caution": "The crystal's structure or ground state is in some doubt; see the notes after the results.", "structure": {"cell": {"a": 4.504, "c": 5.681}, "sites": [["Ca", "1a", 0, 0, 0], ["Ca", "1b", "1/3", "2/3", 0.4868], ["As", "1c", "2/3", "1/3", 0.7154], ["P", "1c", "2/3", "1/3", 0.2746]], "relaxed_in": "r²SCAN+rVV10", "starting_structure": "a calculated one from the Alexandria database"}, "values": {"sites": {"Ca1": {"Vzz_1e21_V_per_m2": -0.74, "asymmetry": 0.0, "isotope": "43Ca", "quadrupole_coupling_size_MHz": 0.733, "highest_NQR_line_MHz": 0.157}, "Ca2": {"Vzz_1e21_V_per_m2": -0.39, "asymmetry": 0.0, "isotope": "43Ca", "quadrupole_coupling_size_MHz": 0.389, "highest_NQR_line_MHz": 0.083}, "As": {"Vzz_1e21_V_per_m2": 35.1, "asymmetry": 0.0, "Vzz_axis": "along c (towards a neighbouring P)", "isotope": "75As", "quadrupole_coupling_size_MHz": 264, "highest_NQR_line_MHz": 132}, "P": {"Vzz_1e21_V_per_m2": 13.4, "asymmetry": 0.0}}}, "ground_state": {"method": "r²SCAN+rVV10", "program": "dft", "energy_above_hull_meV_per_atom": 38, "magnetic_order": "none"}, "notes_on_the_results": {"notes": ["By Löwdin's projections, As's p orbital along the axis of Vzz holds 0.93 electrons, and the two across it 1.52 each on average. These counts move charge from anions to cations, so they compare only between sites with like neighbours, and to about 0.03 electron. In our tests such counts followed large changes of a gradient, but not always those of about 10%.", "The remaining notes are on the crystal's structure and ground state.", "Another structure of this formula, one from Alexandria in space group P-6m2, lies 21 meV per atom below the crystal.", "In r²SCAN+rVV10, a gap as narrow as this crystal's is often half the real one, or less."]}, "run_times": {"this_property": ["r²SCAN+rVV10 single point with electric field gradients (4 atoms, 448 k-points): 8 s on 4 vCPUs (AMD EPYC).", "r²SCAN+rVV10 single point (4 atoms, 448 k-points): 9 s on 4 vCPUs (AMD EPYC).", "Together these used 68 vCPU-seconds."]}}